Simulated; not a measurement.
{"formula": "Cr2Ni3Rh4", "space_group": "C2/m", "property": "relaxed structure and formation energy", "method": {"name": "r²SCAN", "program": "dft", "known_error": "On magnetic metals in our tests, it missed measured formation enthalpies by 0.08 eV per atom and volumes by 2% on average. Its competing phases and elements may have used any of our builds. Put on one zero, their energies agreed within 0.13 meV per atom in nine of ten, but about one magnetic run in fifty ended in another state."}, "notes": ["A learned potential took the relaxation's first steps, and DFT finished it. No distortion of lower symmetry was looked for, except any that an order of spins or orbitals brings, so the crystal may be unstable against one.", "The hull is built from a list of measured and predicted phases of these elements, in the same method. Most of those were relaxed by a learned potential and then loosely by DFT, which in a few left the potential's cell as it was.", "In our tests the cohesive energies of 22 transition metals missed by 0.4 eV per atom on average, and a compound carries its elements' errors in proportion.", "The states at the Fermi level are averaged over about 0.1 eV.", "A label such as Ni1 counts that element's sites, in the structure's order.", "The formation energy is relative to antiferromagnetic bcc Cr, ferromagnetic fcc Ni and fcc Rh.", "Our list of phases has no other structure of this formula, so none was compared.", "r²SCAN puts the magnetic metals Cr, Fe and Co too low in energy beside many of their compounds, so one that has been made can seem unstable, most of all where that element is among its competing phases. In our tests, the formation energies of CoSb, Co₂P, Zr₂Co, HfCo₂, FeGe, FeSi and Cr₃Si lay about 0.1 to 0.2 eV per atom above measured ones, but those of Pt's alloys with Cr or Fe (CrPt₃, FePt, FePt₃ and Fe₃Pt) lay about as far below.", "r²SCAN can give a metal moments that are too large, or that the real one lacks, and can choose the wrong order."], "values": {"formation_energy_eV_per_atom": -0.045, "energy_above_hull_meV_per_atom": 57, "cohesive_energy_eV_per_atom": 4.79, "band_gap_eV": 0.0, "states_at_fermi_level_per_eV_per_atom": 0.89, "unenhanced_sommerfeld_coefficient_mJ_per_K2_per_mol_of_atoms": 2.1, "density_g_per_cm3": 10.08, "volume_Å3_per_atom": 12.67, "magnetic_order": "ferrimagnetic", "kind_of_order_is_decided_in_this_method": true, "net_moment_μB_per_formula_unit": 1.49, "dimensions_of_bonding": 3, "is_polar": false, "nearest_neighbours_Å": {"Rh–Rh": 2.56, "Ni–Rh": 2.57, "Cr–Rh": 2.58}, "neighbours": {"Cr": "7 Rh at 2.58 to 2.66 Å and 5 Ni (1 at 2.61, 2 at 2.63 and 2 at 2.67 Å) [cuboctahedron]", "Ni1": "8 Rh (4 at 2.60, 2 at 2.63 and 2 at 2.64 Å) and 4 Cr at 2.63 Å [cuboctahedron]", "Ni2": "6 Rh at 2.57 to 2.63 Å, 3 Ni (1 at 2.57 and 2 at 2.60 Å) and 3 Cr (1 at 2.61 and 2 at 2.67 Å) [cuboctahedron]", "Rh1": "3 Rh (1 at 2.56 and 2 at 2.67 Å), 6 Ni at 2.57 to 2.64 Å and 3 Cr (2 at 2.60 and 1 at 2.66 Å) [cuboctahedron]", "Rh2": "4 Cr (1 at 2.58, 1 at 2.59 and 2 at 2.60 Å), 4 Ni (2 at 2.60 and 2 at 2.63 Å) and 4 Rh at 2.67 Å [cuboctahedron]"}, "shortest_distances_of_other_pairs_Å": {"Cr–Cr": 3.71}, "lowest_mixture_of_other_formulas": [{"formula": "CrRh3", "space_group": "Pm-3m", "share_of_atoms": 0.444, "formation_energy_eV_per_atom": -0.155, "structure_is_from": "the Materials Project"}, {"formula": "Ni", "share_of_atoms": 0.333}, {"formula": "CrRh", "space_group": "P4/mmm", "share_of_atoms": 0.222, "formation_energy_eV_per_atom": -0.15, "structure_is_by_analogy": true}], "energy_above_that_mixture_meV_per_atom": 57}, "structure": {"cell": {"a": 8.166, "b": 3.726, "c": 7.836, "beta": 107.01}, "sites": [["Cr", "4i", 0.333, 0, 0.781], ["Ni", "2a", 0, 0, 0], ["Ni", "4i", 0.3356, 0, 0.4484], ["Rh", "4i", 0.007, 0, 0.3391], ["Rh", "4i", 0.3361, 0, 0.1129]], "relaxed_in": "r²SCAN", "before_relaxation": {"source": "a calculated one from the Alexandria database", "space_group": "C2/m", "cell": {"a": 8.203, "b": 3.726, "c": 7.848, "beta": 106.84}, "sites": [["Cr", "4i", 0.3319, 0, 0.7791], ["Ni", "2a", 0, 0, 0], ["Ni", "4i", 0.3326, 0, 0.4483], ["Rh", "4i", 0.0067, 0, 0.3365], ["Rh", "4i", 0.3358, 0, 0.1121]]}}, "run_times": {"relaxation_and_ground_state": ["The learned potential PET-OMat, first guess at the structure, which DFT may not use (9 atoms): 10 s on 4 vCPUs (AMD EPYC).", "r²SCAN single point (9 atoms, 80 k-points, spin-polarised): 3.7 min on 4 vCPUs (AMD EPYC).", "r²SCAN single point, 4 runs (spin-polarised, light settings): from 61 s (18 atoms, 192 k-points) to 3.1 min (36 atoms, 144 k-points) on 16 vCPUs (AMD EPYC), summing to 7.9 min.", "r²SCAN relaxation, 2 runs (spin-polarised): 21 s (9 atoms, 320 k-points, 7 steps) and 54 s (18 atoms, 216 k-points, 5 steps) on 16 vCPUs (AMD EPYC).", "r²SCAN single point (9 atoms, 384 k-points, light settings): 15 s on 4 vCPUs (AMD EPYC).", "r²SCAN single point, 13 runs (spin-polarised): from 10 s (9 atoms, 384 k-points, light settings) to 74 s (18 atoms, 192 k-points, light settings) on 16 vCPUs (AMD EPYC), summing to 7.2 min.", "r²SCAN single point with band energies, 2 runs (9 atoms, 768 k-points, bands at 273 k-points, spin-polarised): 25 to 33 s each on 16 vCPUs (AMD EPYC).", "Together these used 4.9 vCPU-hours."]}}